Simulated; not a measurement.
{"formula": "LiIn2GeBr5", "space_group": "Cmc2_1", "property": "Bader charges", "method": {"name": "r²SCAN+rVV10, with Bader's analysis of the density", "program": "our DFT code", "known_error": "In our tests on over 100 crystals, our DFT code's and VASP's mean charges of an element differed by 0.01 e in the median, and by about 0.3 e at most, in perchlorates, where our DFT code's match a calculation with all the electrons."}, "notes": ["Sites are numbered by element in the order of the structure's list, and are given only where an element's atoms differ by 0.05 e or more.", "A Bader charge is not an oxidation state: in a salt it's usually smaller, and in an alloy it also counts how the atoms share the space.", "Our own script averages the atoms' charges, and gives any maximum of the density on a bond between two like atoms of a non-metal or metalloid to those atoms.", "The remaining notes are on the crystal's structure and ground state.", "The gap of a halide in r²SCAN+rVV10 is typically 25 to 35% too narrow, by our tests."], "values": {"mean_charges_e": {"Li": 0.89, "In": 0.74, "Ge": 0.99, "Br": -0.68}, "charges_of_unlike_sites_e": {"Br1": -0.74, "Br2": -0.61, "Br3": -0.65, "Br4": -0.59, "Br5": -0.79}, "mean_basin_volumes_Å3": {"Li": 3.8, "In": 29.5, "Ge": 18.2, "Br": 36.7}}, "structure": {"cell": {"a": 4.17, "b": 18.713, "c": 13.57}, "sites": [["Li", "4a", 0, 0.0573, 0], ["In", "4a", 0, 0.369, 0.145], ["In", "4a", 0, 0.4051, 0.7681], ["Ge", "4a", 0, 0.2881, 0.4301], ["Br", "4a", 0, 0.0058, 0.661], ["Br", "4a", 0, 0.1502, 0.4527], ["Br", "4a", 0, 0.1875, 0.0714], ["Br", "4a", 0, 0.2185, 0.7919], ["Br", "4a", 0, 0.4547, 0.4009]], "relaxed_in": "r²SCAN+rVV10", "starting_structure": "a calculated one from the Alexandria database"}, "ground_state": {"method": "r²SCAN+rVV10", "program": "our DFT code", "energy_above_hull_meV_per_atom": 117, "magnetic_order": "none"}, "run_times": {"this_property": ["Our DFT code, r²SCAN+rVV10 single point with Bader charges (18 atoms, 80 k-points): 42 s on 16 vCPUs (Intel Xeon)."]}}